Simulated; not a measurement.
{"series": "BH3* → BH2* + H*, on the clean faces of conductors", "what_changes": "the face", "about": "These values are gathered from the members' own records, and the series may have further members that aren't given here. A pair of members is compared in the methods that have both. The methods disagree on it if two put it in opposite orders, each by more than any stated margin, and it's otherwise too close to tell if one is within that margin. Signs are counted likewise. A percentage is null where the mean size is within the margin. Agreement between methods doesn't show that they're right.", "quantities": [{"quantity": "the reaction's energy, in eV", "methods_and_checks": ["Plane-wave PAW DFT. rev-vdW-DF2 made the structures and vibrations, from starts that learned potentials proposed, and r²SCAN+rVV10, optB88-vdW and RPBE are single points on those structures. optB88-vdW is close kin to rev-vdW-DF2, so their agreement shows little, and RPBE has no dispersion, so it binds large fragments too weakly. A star marks what is adsorbed. Each fragment is alone in its cell on a clean face, where a film that grows is crowded and rough. Energies are electronic, with no zero-point energy unless they say so. Against 9 binding energies of H, O and small molecules on Ru, Rh and Ir, derived from measurements, the mean absolute error was 0.33 eV (29% of the mean size) in rev-vdW-DF2, 0.49 (43%) in r²SCAN+rVV10, 0.33 (29%) in optB88-vdW and 0.29 (25%) in RPBE. In rev-vdW-DF2, all of them were too strong. RPBE's error is mostly that of NH₃ and two alkanes, which it binds too weakly or not at all. In rev-vdW-DF2, 7 differences between them of over 0.2 eV (0.61 on average) were 25% off, and 100% had the right sign. So rev-vdW-DF2 missed our pass mark (0.2 eV and 25%, with differences under 50% off and 85% right in sign). Trends between faces are barely tested. No measured case had a halogen, a precursor or a large ligand, or was on Mo or a compound."], "members": [{"member": "Co(0001)", "rev-vdW-DF2": 0.05, "r²SCAN+rVV10": 0.15, "optB88-vdW": 0.06, "RPBE": 0.02}, {"member": "Cu(111)", "rev-vdW-DF2": 0.46, "r²SCAN+rVV10": 0.44, "optB88-vdW": 0.48, "RPBE": 0.41}, {"member": "Ir(111)", "rev-vdW-DF2": 0.0, "r²SCAN+rVV10": -0.03, "optB88-vdW": 0.0, "RPBE": 0.03}, {"member": "Ir(211)", "rev-vdW-DF2": -0.77, "r²SCAN+rVV10": -0.91, "optB88-vdW": -0.74, "RPBE": -0.8}, {"member": "Mo(110)", "rev-vdW-DF2": -0.2, "r²SCAN+rVV10": -0.29, "optB88-vdW": -0.17, "RPBE": -0.19}, {"member": "Mo(111)", "rev-vdW-DF2": -0.24, "r²SCAN+rVV10": -0.31, "optB88-vdW": -0.23, "RPBE": -0.27}, {"member": "Mo(321)", "rev-vdW-DF2": -0.64, "r²SCAN+rVV10": -0.73, "optB88-vdW": -0.65, "RPBE": -0.7}, {"member": "Ni(111)", "rev-vdW-DF2": -0.07, "r²SCAN+rVV10": 0.09, "optB88-vdW": -0.06, "RPBE": -0.08}, {"member": "Pt(111)", "rev-vdW-DF2": -0.15, "r²SCAN+rVV10": -0.21, "optB88-vdW": -0.13, "RPBE": -0.12}, {"member": "Rh(100)", "rev-vdW-DF2": -0.45, "r²SCAN+rVV10": -0.56, "optB88-vdW": -0.4, "RPBE": -0.39}, {"member": "Rh(111)", "rev-vdW-DF2": -0.12, "r²SCAN+rVV10": -0.12, "optB88-vdW": -0.13, "RPBE": -0.17}, {"member": "Rh(211)", "rev-vdW-DF2": -0.42, "r²SCAN+rVV10": -0.47, "optB88-vdW": -0.35, "RPBE": -0.34}, {"member": "Ru(0001)", "rev-vdW-DF2": 0.08, "r²SCAN+rVV10": 0.05, "optB88-vdW": 0.11, "RPBE": 0.12}, {"member": "Ru(10-11)", "rev-vdW-DF2": -0.38, "r²SCAN+rVV10": -0.48, "optB88-vdW": -0.26, "RPBE": -0.3}, {"member": "Ru(10-15)", "rev-vdW-DF2": -0.44, "r²SCAN+rVV10": -0.49, "optB88-vdW": -0.43, "RPBE": -0.46}, {"member": "W(110)", "rev-vdW-DF2": -0.22, "r²SCAN+rVV10": -0.39, "optB88-vdW": -0.18, "RPBE": -0.26}], "agreement": {"margin": 0.05, "all methods but RPBE": {"on_each_member's_sign": {"agree": 12, "disagree": 1, "too_close_to_tell": 3}, "on_each_pair's_order": {"agree": 101, "disagree": 1, "too_close_to_tell": 18}}, "all methods": {"on_each_member's_sign": {"agree": 12, "disagree": 1, "too_close_to_tell": 3}, "on_each_pair's_order": {"agree": 99, "disagree": 3, "too_close_to_tell": 18}}, "r²SCAN+rVV10 against rev-vdW-DF2": {"on_each_member's_sign": {"agree": 12, "disagree": 1, "too_close_to_tell": 3}, "on_each_pair's_order": {"agree": 105, "disagree": 1, "too_close_to_tell": 14}, "mean_difference": -0.0469, "mean_absolute_difference_as_percent_of_the_mean_size": 27.1, "mean_absolute_difference_in_changes_between_members_as_percent_of_their_mean_size": 26.1}, "optB88-vdW against rev-vdW-DF2": {"on_each_member's_sign": {"agree": 14, "disagree": 0, "too_close_to_tell": 2}, "on_each_pair's_order": {"agree": 104, "disagree": 0, "too_close_to_tell": 16}, "mean_difference": 0.0269, "mean_absolute_difference_as_percent_of_the_mean_size": 10.0, "mean_absolute_difference_in_changes_between_members_as_percent_of_their_mean_size": 9.9}, "RPBE against rev-vdW-DF2": {"on_each_member's_sign": {"agree": 14, "disagree": 0, "too_close_to_tell": 2}, "on_each_pair's_order": {"agree": 104, "disagree": 0, "too_close_to_tell": 16}, "mean_difference": 0.000625, "mean_absolute_difference_as_percent_of_the_mean_size": 13.9, "mean_absolute_difference_in_changes_between_members_as_percent_of_their_mean_size": 15.9}}}, {"quantity": "the barrier, as the rise from the reactants to the highest of them, the top and the products, in eV", "methods_and_checks": ["Plane-wave PAW DFT. rev-vdW-DF2 made the structures and vibrations, from starts that learned potentials proposed, and r²SCAN+rVV10, optB88-vdW and RPBE are single points on those structures. optB88-vdW is close kin to rev-vdW-DF2, so their agreement shows little, and RPBE has no dispersion, so it binds large fragments too weakly. A star marks what is adsorbed. Each fragment is alone in its cell on a clean face, where a film that grows is crowded and rough. Energies are electronic, with no zero-point energy unless they say so. Against 15 barriers of small molecules on Ru, Rh, Ir and NiAl, derived from measurements (three are those of functionals that match molecular beams, one of them RPBE), the mean absolute error was 0.41 eV (46% of the mean size) in rev-vdW-DF2, 0.50 (55%) in r²SCAN+rVV10, 0.35 (39%) in optB88-vdW and 0.16 (18%) in RPBE. On average rev-vdW-DF2 put the 7 from the gas 0.56 eV (77%) too low, the 5 splittings on the surface 0.29 eV (31%) too low and the 3 recombinations 0.28 eV (22%) too high. In rev-vdW-DF2, 29 differences between them of over 0.2 eV (0.87 on average) were 58% off, and 86% had the right sign. So rev-vdW-DF2 missed our pass mark (0.2 eV and 25%, with differences under 50% off and 85% right in sign). RPBE met it. Trends between faces are barely tested. No measured case had a halogen, a precursor or a large ligand, or was on Mo or a silicide."]}]}